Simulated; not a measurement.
{"formula": "AgI", "space_group": "F-43m", "property": "orbital make-up of the electronic states", "method": {"name": "r²SCAN+rVV10, with Löwdin's projections of the states", "program": "our DFT code", "known_error": "In our tests on 61 crystals, our DFT code and VASP agreed within 0.05 eV on a centre and 1 point on a share nine times in ten, but another choice of orbitals often changes a share by 10 to 60% of itself, and typically moves a centre by 0.1 eV, or by 0.3 for an early metal's d and 0.7 for a metal's p."}, "notes": ["Our DFT code projects the states on free atoms' orbitals, made orthogonal by Löwdin's method, and our own script averages over energy, so counts and shares are approximate.", "A shell's centre is the mean energy of the middle 80% of its filled states, over all its element's atoms, and its marks are the means around their 10% and 90% points. Its count includes its share of the bonds, so a formally empty shell has one too.", "Energies are from the valence-band top, and states are counted down to −12 eV, or −17 for I 5p. A shell may have gaps between its marks, so its centre is a mean and needn't be a level. Weight in a distant band can pull a mark far out, and the centre too.", "The shares of the highest filled and the lowest empty state are means over any states that are degenerate with them. Those within 0.3 eV can differ, since a flatter band nearby can outweigh that state.", "These states are calculated without spin–orbit coupling, which would split I 5p.", "The remaining notes are on the crystal's structure and ground state.", "A real form can lie above another if it is made at high pressure or temperature. DFT can also misrank two forms, as r²SCAN puts rutile above anatase, and hcp Co above bcc.", "r²SCAN+rVV10 puts Cu's and Ag's filled d levels too high, so such a compound's gap is typically 1 to 2 eV too narrow, and can close.", "With spin–orbit coupling a gap in r²SCAN+rVV10 is usually too narrow, so it needn't be nearer the real one than the gap without."], "caution": "Some of these results are doubtful; see the notes after them.", "values": {"filled_shells": {"Ag 4d": {"electrons_per_atom": 9.9, "centre_eV": -3.12, "lower_mark_eV": -4.2, "upper_mark_eV": -1.4}, "I 5p": {"electrons_per_atom": 5.5, "centre_eV": -2.68, "lower_mark_eV": -4.3, "upper_mark_eV": -0.7}}, "shares_within_0.3_eV_of_the_valence_band_top_percent": {"I 5p": 67, "Ag 4d": 32, "the rest": 1}, "shares_within_0.3_eV_of_the_conduction_band_bottom_percent": {"I 5p": 6, "Ag 4d": 1, "the rest": 94}, "shares_of_the_highest_filled_state_percent": {"I 5p": 68, "Ag 4d": 32}, "shares_of_the_lowest_empty_state_percent": {"the rest": 100}}, "structure": {"cell": {"a": 6.518}, "sites": [["Ag", "4a", 0, 0, 0], ["I", "4c", 0.25, 0.25, 0.25]], "relaxed_in": "r²SCAN+rVV10", "starting_structure": "a measured one from the Crystallography Open Database"}, "ground_state": {"method": "r²SCAN+rVV10", "program": "our DFT code", "energy_above_hull_meV_per_atom": 22, "magnetic_order": "none"}, "notes_on_the_results": {"notes": ["The rest of the states lies in shells that aren't named, such as most elements' outer s, or in no orbital, as between the atoms. At the conduction-band bottom it is so large that the named shells are a poor description. Most metals' empty p shells aren't projected on, so their neighbours' counts and shares take in part of that weight.", "The remaining notes are on the crystal's structure and ground state.", "The crystal lies 22 meV per atom above another structure of this formula, one from the Materials Project in space group P6_3mc."]}, "run_times": {"this_property": ["Our DFT code, r²SCAN+rVV10 single point with density of states (2 atoms, 7×7×7 k-mesh, 15×15×15 k-mesh for the density of states): 8 s on 4 vCPUs (AMD EPYC)."]}}